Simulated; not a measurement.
{"material": "amorphous SiO₂/largely crystalline HfO₂ with an oxide layer of 75% Al and 25% Hg", "family": "dipole layers between amorphous silica and largely crystalline hafnia", "design": {"dopant": "Al", "codopant": "Hg", "share": 25}, "added_cations_1e14_per_cm2": {"Al": 5.44, "Hg": 1.81}, "method": "Learned potentials made this structure. NEP89 quenched the two films, and PET-MAD relaxed them, and then, with every mass set to 25 u, melted the middle of the stack at 5000 K, held it at 3200 K for 4.5 ps, cooled it to 1400 K in 9 ps and then to 100 K, and relaxed it. r²SCAN at 500 eV (PAW, Γ point, dipole correction) then relaxed it for up to 12 steps, towards 0.12 eV/Å. Atoms tagged 0 stayed where the potentials put them, and those tagged 2 moved as one body. The undoped stacks' and crystalline oxides' values were calculated beforehand in the DFT code, with the same PAW files. A threshold shift is the vacuum step of a blank, which is the same stack with a layer of HfO₂, less this stack's.", "check_against_measurements": "This method missed its check: for six elements, differences between mean shifts were 0.32 V off, where 0.25 was allowed and predicting no change gives 0.44. That supports a large change's direction, and not its size. The other quantities are unchecked. Measured with Al alone, in other stacks: +40 mV for each 10¹⁴/cm² (Suarez-Segovia et al., IEEE Electron Device Letters), and +0.12 V for 0.56 nm of its oxide (Zheng et al., IEEE Transactions on Electron Devices, 2022). No measured shift was compared for Hg.", "limits": "There is no silicon channel, gate metal or fixed charge, and the layer was put at the interface by hand. The potentials have no explicit long-range electrostatics. PET-MAD's energies favour large dipoles more than r²SCAN's do, so it probably exaggerates differences between layers. The slab's free faces can set its gap. The melt's height is fixed by an assumed volume for each oxide, which the added thickness mostly repeats.", "note": "This is one small glass. Its step scatters from glass to glass by 0.6 to 1.2 V, depending on the layer, so only the mean of many is a prediction. A state's shares are as the DFT code divides it among the atoms, and another division would give other shares.", "zero_of_the_shifts": "The blank only adds HfO₂ to HfO₂, which should shift nothing, yet its vacuum step lies 0.26 ± 0.05 V from that of the stack with no layer, for an unknown cause. So the zero of these shifts is unsure by about that much, and those from the blank were mostly more negative than the measured ones.", "threshold_shift_of_all_cells_V": {"mean": -0.363, "standard_error": 0.088, "cells": 101, "mean_from_the_stack_with_no_layer": -0.082}, "r2SCAN": {"vacuum_step_hafnia_less_silica_eV": -1.385, "slab_gap_eV": 4.281, "highest_filled_state_shares": {"O": 0.94, "Si": 0.0, "Hf": 0.06, "Al": 0.0, "Hg": 0.0}, "lowest_empty_state_shares": {"O": 0.53, "Si": 0.02, "Hf": 0.38, "Al": 0.02, "Hg": 0.05}, "threshold_shift_V": -0.455, "largest_force_left_eV_per_angstrom": 0.092, "dopants": {"Al": {"effective_coordination_number": 3.91, "oxygen_bond_angstrom": 1.775, "share_of_its_oxygens_on_Si": 0.38, "share_of_its_oxygens_on_Hf": 0.71}, "Hg": {"effective_coordination_number": 2.14, "oxygen_bond_angstrom": 1.986, "share_of_its_oxygens_on_Si": 0.8, "share_of_its_oxygens_on_Hf": 0.2}}, "Si_O_Si_bridges": 40, "oxygens_on_one_Si": 16, "O_O_bonds": 0}, "structure_from_the_learned_potentials": {"cell_angstrom": [10.5, 10.5, 29.0], "elements": "O Si O Si O O Si Si O Si O Si O O O O Si O O O O Si Si O O O Si O O O O O Si O O O O Si O O O O Si O O Si Si Si O O O Si O O Si O O O O O O Si Si O O O O O Si Si Si Si O Hf O O Hf O O O Hf Hf O O O Hf O Hf O Hf O O Hf O O O O Hf O O O O O Hf Hf O O Hf Hf O O Hf Hf O Hf O O Hf O O O O O O O O Hf O Hf O Hf O O O O O O Hf O O O Hf Hf Hf Al Al O O O O O O Hg O Al O O Al O Hg O Al Al", "tags": "0011100001111100010101111001100101010111011010111111001101100000000000111122222221121211112122221211111121212222222221211112222111221212111121111111111111111111111", "positions_angstrom": [[10.264, 2.8, 5.634], [2.263, 7.018, 7.178], [4.462, 6.333, 13.987], [5.204, 10.162, 12.658], [4.309, 8.603, 9.885], [3.798, 2.827, 8.423], [10.419, 5.594, 7.673], [8.931, 3.667, 6.142], [3.517, 6.931, 6.175], [4.633, 7.314, 12.717], [5.686, 2.151, 10.234], [4.097, 2.143, 9.898], [10.372, 2.163, 12.521], [3.764, 0.561, 9.924], [2.628, 7.058, 8.758], [5.298, 7.05, 7.999], [6.586, 6.3, 8.591], [10.465, 10.15, 13.687], [7.691, 7.498, 8.656], [9.13, 6.262, 10.661], [1.378, 5.684, 6.995], [9.876, 9.664, 15.145], [3.314, 2.101, 12.725], [9.06, 2.554, 10.198], [0.555, 0.143, 11.143], [4.754, 1.205, 6.482], [3.985, 2.627, 6.818], [5.904, 10.085, 11.206], [6.593, 7.668, 15.372], [5.816, 10.239, 8.452], [1.142, 0.468, 6.264], [8.926, 9.702, 18.185], [9.658, 3.0, 8.704], [2.205, 1.911, 15.964], [2.437, 2.69, 6.27], [1.78, 6.652, 15.017], [10.167, 6.987, 8.45], [7.04, 8.334, 13.986], [3.276, 2.719, 11.197], [4.635, 1.131, 12.957], [7.506, 3.908, 5.356], [1.706, 8.353, 10.733], [5.017, 10.02, 9.855], [3.308, 9.922, 7.574], [7.942, 1.387, 12.601], [5.055, 7.336, 6.411], [0.617, 9.416, 10.127], [9.066, 7.406, 9.528], [6.381, 5.939, 10.144], [4.194, 8.908, 12.916], [9.594, 8.831, 10.104], [2.563, 7.589, 16.064], [1.452, 8.335, 6.67], [1.031, 9.946, 8.67], [3.077, 7.648, 10.203], [2.127, 1.034, 13.053], [5.306, 8.948, 6.188], [3.738, 6.77, 11.449], [6.317, 7.539, 12.731], [5.923, 6.235, 5.546], [10.247, 4.506, 8.856], [1.723, 9.815, 7.249], [6.281, 4.722, 6.117], [6.855, 5.044, 7.607], [4.933, 3.802, 6.189], [8.547, 2.899, 7.525], [9.44, 5.187, 6.452], [0.447, 2.175, 8.119], [0.943, 2.064, 6.549], [4.836, 10.209, 7.146], [0.608, 0.723, 12.632], [8.902, 2.499, 11.873], [3.837, 7.746, 19.4], [5.472, 6.05, 15.684], [0.613, 6.511, 23.581], [0.608, 8.953, 23.642], [9.363, 2.565, 23.219], [2.359, 6.56, 21.622], [4.109, 6.51, 23.579], [2.36, 1.313, 21.638], [2.359, 7.806, 23.211], [0.078, 2.465, 16.486], [9.573, 6.574, 17.805], [9.359, 9.285, 21.829], [2.396, 9.125, 15.605], [5.862, 2.565, 23.22], [6.192, 2.925, 18.247], [7.472, 3.148, 16.587], [3.835, 2.431, 19.219], [1.931, 6.956, 19.497], [5.857, 6.564, 21.621], [0.701, 5.314, 19.893], [0.612, 5.148, 22.104], [2.36, 4.031, 21.822], [7.611, 8.953, 23.644], [0.61, 3.71, 23.638], [7.548, 0.501, 20.009], [9.36, 7.809, 23.212], [8.606, 1.603, 17.449], [4.164, 7.584, 16.561], [6.273, 8.202, 18.617], [10.192, 8.346, 16.089], [2.803, 10.399, 17.823], [9.34, 4.946, 19.142], [4.11, 10.399, 22.12], [0.615, 0.23, 20.081], [9.363, 6.561, 21.625], [4.498, 4.04, 18.232], [7.611, 10.401, 22.122], [5.862, 4.035, 21.825], [7.612, 1.268, 23.597], [2.361, 2.563, 23.22], [0.61, 10.4, 22.121], [9.364, 4.031, 21.82], [7.614, 5.147, 22.101], [0.614, 1.266, 23.597], [4.108, 8.951, 23.64], [9.415, 1.174, 19.439], [4.112, 1.265, 23.595], [9.371, 4.156, 17.199], [4.199, 5.215, 19.829], [8.384, 3.931, 12.458], [0.792, 2.037, 18.356], [5.861, 9.289, 21.832], [7.614, 3.71, 23.635], [5.861, 1.317, 21.638], [5.86, 7.807, 23.211], [9.505, 5.667, 14.497], [5.794, 1.282, 19.477], [6.035, 0.127, 17.758], [4.11, 5.147, 22.103], [2.359, 9.286, 21.829], [5.848, 5.536, 17.708], [9.361, 1.312, 21.639], [0.619, 8.288, 19.266], [7.608, 6.512, 23.575], [4.265, 10.461, 19.89], [2.297, 1.078, 19.382], [7.552, 5.502, 19.935], [6.616, 1.797, 15.479], [4.11, 3.708, 23.636], [5.845, 6.557, 19.513], [4.575, 9.081, 18.136], [0.146, 5.979, 16.041], [8.486, 4.301, 14.156], [9.933, 8.308, 17.958], [3.949, 4.37, 16.33], [1.126, 4.147, 15.897], [1.873, 6.878, 17.432], [6.442, 9.932, 13.779], [0.248, 0.339, 16.069], [8.345, 10.321, 15.443], [6.218, 4.021, 10.389], [3.291, 3.308, 13.759], [7.496, 0.954, 14.231], [9.008, 2.816, 15.061], [8.657, 8.425, 13.916], [2.031, 0.179, 16.234], [6.999, 4.665, 15.206], [9.235, 7.052, 12.466], [9.007, 3.062, 19.558], [2.721, 3.509, 15.364], [7.76, 0.035, 17.172]]}, "structure_after_r2SCAN": {"cell_angstrom": [10.5, 10.5, 29.0], "elements": "O Si O Si O O Si Si O Si O Si O O O O Si O O O O Si Si O O O Si O O O O O Si O O O O Si O O O O Si O O Si Si Si O O O Si O O Si O O O O O O Si Si O O O O O Si Si Si Si O Hf O O Hf O O O Hf Hf O O O Hf O Hf O Hf O O Hf O O O O Hf O O O O O Hf Hf O O Hf Hf O O Hf Hf O Hf O O Hf O O O O O O O O Hf O Hf O Hf O O O O O O Hf O O O Hf Hf Hf Al Al O O O O O O Hg O Al O O Al O Hg O Al Al", "tags": "0011100001111100010101111001100101010111011010111111001101100000000000111122222221121211112122221211111121212222222221211112222111221212111121111111111111111111111", "positions_angstrom": [[10.264, 2.8, 5.634], [2.263, 7.018, 7.178], [4.243, 6.549, 13.945], [5.034, 10.33, 12.609], [4.275, 8.647, 9.868], [3.798, 2.827, 8.423], [10.419, 5.594, 7.673], [8.931, 3.667, 6.142], [3.517, 6.931, 6.175], [4.479, 7.489, 12.671], [5.582, 2.204, 10.32], [4.019, 2.18, 9.903], [10.254, 2.316, 12.454], [3.712, 0.594, 9.906], [2.628, 7.058, 8.758], [5.298, 7.05, 7.999], [6.586, 6.3, 8.591], [10.319, 10.323, 13.576], [7.691, 7.498, 8.656], [9.159, 6.377, 10.697], [1.378, 5.684, 6.995], [9.705, 9.969, 15.046], [3.168, 2.279, 12.664], [8.99, 2.585, 10.155], [0.523, 0.262, 11.085], [4.754, 1.205, 6.482], [3.985, 2.627, 6.818], [5.821, 10.185, 11.207], [6.456, 7.92, 15.337], [5.816, 10.239, 8.452], [1.142, 0.468, 6.264], [8.752, 10.017, 18.053], [9.658, 3.0, 8.704], [2.01, 2.24, 15.805], [2.437, 2.69, 6.27], [1.547, 6.991, 14.818], [10.167, 6.987, 8.45], [6.867, 8.567, 13.938], [3.106, 2.793, 11.108], [4.482, 1.305, 12.891], [7.506, 3.908, 5.356], [1.661, 8.422, 10.722], [4.976, 10.065, 9.838], [3.308, 9.922, 7.574], [7.806, 1.534, 12.522], [5.055, 7.336, 6.411], [0.582, 9.488, 10.124], [9.072, 7.456, 9.507], [6.384, 5.973, 10.15], [4.014, 9.08, 12.83], [9.561, 8.915, 10.044], [2.369, 7.895, 15.866], [1.452, 8.335, 6.67], [1.031, 9.946, 8.67], [3.023, 7.71, 10.178], [1.99, 1.222, 13.053], [5.306, 8.948, 6.188], [3.66, 6.839, 11.42], [6.154, 7.725, 12.712], [5.923, 6.235, 5.546], [10.247, 4.506, 8.856], [1.723, 9.815, 7.249], [6.281, 4.722, 6.117], [6.855, 5.044, 7.607], [4.933, 3.802, 6.189], [8.547, 2.899, 7.525], [9.44, 5.187, 6.452], [0.447, 2.175, 8.119], [0.943, 2.064, 6.549], [4.836, 10.209, 7.146], [0.5, 0.886, 12.554], [8.782, 2.63, 11.81], [3.66, 8.105, 19.202], [5.316, 6.314, 15.586], [0.404, 6.902, 23.383], [0.399, 9.344, 23.445], [9.154, 2.956, 23.022], [2.15, 6.951, 21.424], [3.899, 6.901, 23.382], [2.151, 1.704, 21.44], [2.15, 8.197, 23.014], [-0.103, 2.804, 16.308], [9.383, 6.905, 17.651], [9.15, 9.676, 21.631], [2.22, 9.445, 15.441], [5.653, 2.956, 23.022], [5.972, 3.257, 18.083], [7.281, 3.444, 16.45], [3.623, 2.775, 19.062], [1.772, 7.265, 19.296], [5.647, 6.955, 21.424], [0.502, 5.658, 19.71], [0.403, 5.538, 21.906], [2.151, 4.422, 21.625], [7.402, 9.344, 23.446], [0.401, 4.1, 23.441], [7.338, 0.852, 19.814], [9.151, 8.2, 23.015], [8.406, 1.907, 17.282], [3.966, 7.896, 16.375], [6.072, 8.538, 18.377], [10.028, 8.659, 15.974], [2.608, 10.748, 17.634], [9.136, 5.295, 18.978], [3.901, 10.79, 21.922], [0.412, 0.576, 19.886], [9.154, 6.952, 21.428], [4.281, 4.372, 18.091], [7.402, 10.792, 21.925], [5.652, 4.426, 21.627], [7.402, 1.658, 23.399], [2.152, 2.953, 23.023], [0.401, 10.79, 21.923], [9.155, 4.422, 21.623], [7.404, 5.538, 21.904], [0.404, 1.656, 23.399], [3.899, 9.342, 23.443], [9.213, 1.534, 19.262], [3.902, 1.656, 23.398], [9.186, 4.498, 17.019], [3.968, 5.59, 19.653], [8.236, 4.075, 12.325], [0.588, 2.402, 18.189], [5.652, 9.68, 21.635], [7.405, 4.101, 23.437], [5.652, 1.708, 21.44], [5.65, 8.198, 23.014], [9.288, 5.93, 14.362], [5.575, 1.616, 19.286], [5.832, 0.465, 17.571], [3.901, 5.538, 21.906], [2.15, 9.676, 21.632], [5.656, 5.84, 17.577], [9.152, 1.702, 21.442], [0.484, 8.612, 19.084], [7.399, 6.903, 23.377], [4.052, 10.81, 19.703], [2.088, 1.424, 19.189], [7.348, 5.877, 19.752], [6.42, 2.1, 15.334], [3.9, 4.099, 23.439], [5.637, 6.932, 19.328], [4.368, 9.423, 17.912], [-0.059, 6.292, 15.882], [8.297, 4.553, 14.0], [9.759, 8.629, 17.82], [3.751, 4.676, 16.193], [0.945, 4.474, 15.702], [1.695, 7.158, 17.234], [6.232, 10.141, 13.766], [0.067, 0.666, 15.915], [8.171, 10.602, 15.336], [6.122, 4.071, 10.422], [3.163, 3.541, 13.628], [7.293, 1.193, 14.139], [8.82, 3.094, 14.917], [8.468, 8.693, 13.823], [1.849, 0.507, 16.045], [6.806, 4.936, 15.042], [9.078, 7.348, 12.403], [8.766, 3.415, 19.346], [2.541, 3.824, 15.204], [7.571, 0.328, 17.055]]}, "run_times": ["melt and quench of 2 cells with the learned potential PET-MAD, 64 runs (163 atoms): 2,232 to 5,127 s each on 4 vCPUs (AMD EPYC, Intel Xeon).", "r²SCAN relaxation, 123 runs (163 atoms): 96 to 1,731 s each on 16 vCPUs (AMD EPYC, Intel Xeon).", "HSE06 single point, 3 runs (163 atoms): 412 to 767 s each on 16 vCPUs (AMD EPYC, Intel Xeon)."]}